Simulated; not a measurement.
{"material": "amorphous SiO₂/largely crystalline HfO₂ with an oxide layer of 75% Pr and 25% Sc", "family": "dipole layers between amorphous silica and largely crystalline hafnia", "design": {"dopant": "Pr", "codopant": "Sc", "share": 25}, "added_cations_1e14_per_cm2": {"Pr": 5.44, "Sc": 1.81}, "method": "Learned potentials made this structure. NEP89 quenched the two films, and PET-MAD relaxed them, and then, with every mass set to 25 u, melted the middle of the stack at 5000 K, held it at 3200 K for 4.5 ps, cooled it to 1400 K in 9 ps and then to 100 K, and relaxed it. r²SCAN in our DFT code at 500 eV (PAW, Γ point, dipole correction) then relaxed it for up to 12 steps, towards 0.12 eV/Å. Atoms tagged 0 stayed where the potentials put them, and those tagged 2 moved as one body. The undoped stacks' and crystalline oxides' values were calculated beforehand in our DFT code, with the same PAW files. A threshold shift is the vacuum step of a blank, which is the same stack with a layer of HfO₂, less this stack's. The learned potential is poor for open 4f shells, so it melted La in place of Pr, and only the DFT relaxation tells the two apart. There Pr is trivalent, with its 4f electrons held in the core, so their levels are left out of the gap.", "check_against_measurements": "This method missed its check: for six elements, differences between mean shifts were 0.32 V off, where 0.25 was allowed and predicting no change gives 0.44. That supports a large change's direction, and not its size. The other quantities are unchecked. No measured shift was compared for Pr. Measured with Sc alone, in other stacks: −0.05 V for a whole film of its oxide, with fixed charge taken out (Adachi et al., ECS Transactions 11(4), 157, 2007).", "limits": "There is no silicon channel, gate metal or fixed charge, and the layer was put at the interface by hand. The potentials have no explicit long-range electrostatics. PET-MAD's energies favour large dipoles more than r²SCAN's do, so it probably exaggerates differences between layers. The slab's free faces can set its gap. The melt's height is fixed by an assumed volume for each oxide, which the added thickness mostly repeats.", "note": "This is one small glass. Its step scatters from glass to glass by 0.6 to 1.2 V, depending on the layer, so only the mean of many is a prediction. A state's shares are as our DFT code divides it among the atoms, and another division would give other shares.", "caution": "Some of these results are doubtful; see the notes after them.", "zero_of_the_shifts": "The blank only adds HfO₂ to HfO₂, which should shift nothing, yet its vacuum step lies 0.26 ± 0.05 V from that of the stack with no layer, for an unknown cause. So the zero of these shifts is unsure by about that much, and those from the blank were mostly more negative than the measured ones.", "threshold_shift_of_all_cells_V": {"mean": -0.651, "standard_error": 0.072, "cells": 128, "mean_from_the_stack_with_no_layer": -0.387}, "r2SCAN": {"vacuum_step_hafnia_less_silica_eV": 0.275, "slab_gap_eV": 3.522, "highest_filled_state_shares": {"Si": 0.0, "O": 0.95, "Hf": 0.02, "Pr": 0.02, "Sc": 0.0}, "lowest_empty_state_shares": {"Si": 0.17, "O": 0.66, "Hf": 0.0, "Pr": 0.13, "Sc": 0.03}, "threshold_shift_V": -1.748, "largest_force_left_eV_per_angstrom": 0.309, "dopants": {"Pr": {"effective_coordination_number": 5.04, "oxygen_bond_angstrom": 2.395, "share_of_its_oxygens_on_Si": 0.58, "share_of_its_oxygens_on_Hf": 0.46}, "Sc": {"effective_coordination_number": 4.82, "oxygen_bond_angstrom": 2.092, "share_of_its_oxygens_on_Si": 0.5, "share_of_its_oxygens_on_Hf": 0.7}}, "Si_O_Si_bridges": 39, "oxygens_on_one_Si": 18, "O_O_bonds": 0}, "structure_from_the_learned_potentials": {"cell_angstrom": [10.5, 10.5, 29.0], "elements": "Si Si O O O O O Si O O Si O O O Si O O O Si O O Si Si O O O O Si O O O O Si O Si O Si O Si O O O O O Si O Si Si Si O O Si Si O O O O O O Si O O O O O Si O Si Si O Si O O O O Hf O Hf Hf Hf O O O O O O Hf Hf Hf O O O Hf Hf Hf O O O O O Hf O O O O Hf Hf O O Hf O Hf O O O Hf Hf O O O Hf Hf O O Hf O Hf Hf O Hf O Hf O O O O O O O O O O O O O Pr O O O Pr O O Sc Sc O O Pr Pr Pr O O Pr O O", "tags": "00011101010000001100100100011011000111101101111110000000010110110001011022212212211211211212211211212222111122221212121212111122212211111111222211111111111111111111", "positions_angstrom": [[7.484, 8.54, 6.081], [7.099, 0.85, 6.07], [1.597, 6.34, 5.739], [6.866, 7.476, 18.212], [3.742, 6.188, 11.907], [7.768, 0.566, 11.887], [4.735, 9.194, 8.748], [1.453, 9.341, 11.047], [6.748, 2.186, 5.203], [5.465, 1.621, 11.56], [2.865, 2.581, 6.206], [6.34, 3.605, 7.314], [8.898, 7.745, 6.128], [1.711, 3.65, 5.769], [1.023, 4.974, 6.38], [5.766, 0.5, 6.969], [0.378, 5.988, 14.373], [9.176, 8.683, 12.55], [5.43, 6.338, 5.845], [4.28, 2.982, 5.566], [6.299, 3.85, 12.859], [6.027, 9.98, 8.22], [9.657, 0.68, 7.9], [7.303, 6.596, 12.119], [5.428, 6.012, 7.46], [2.886, 7.628, 7.696], [1.308, 4.886, 7.982], [5.088, 2.736, 12.716], [0.5, 8.264, 10.294], [9.919, 5.189, 6.189], [6.58, 0.278, 9.517], [7.917, 2.934, 15.311], [6.574, 5.019, 8.097], [10.076, 2.051, 8.694], [5.82, 3.424, 5.773], [1.571, 2.799, 9.934], [6.346, 0.273, 11.177], [1.482, 4.773, 12.197], [0.142, 5.199, 13.009], [6.456, 7.503, 5.415], [4.875, 2.102, 14.169], [8.555, 7.642, 10.123], [7.07, 8.876, 7.629], [1.533, 9.228, 12.618], [3.015, 4.798, 11.56], [6.504, 4.952, 9.693], [8.701, 7.363, 11.78], [4.919, 8.172, 16.365], [0.287, 1.884, 10.205], [3.097, 2.569, 7.806], [2.08, 8.963, 5.61], [1.762, 10.338, 6.44], [2.645, 7.499, 6.091], [8.332, 1.097, 7.09], [2.472, 10.2, 7.884], [7.482, 9.965, 5.27], [10.321, 6.966, 8.139], [2.821, 8.996, 10.204], [4.007, 6.961, 5.402], [9.815, 8.187, 9.221], [5.202, 6.732, 15.727], [2.395, 1.121, 5.685], [9.502, 9.743, 8.739], [3.122, 4.679, 9.878], [0.201, 0.15, 6.77], [9.241, 6.435, 7.018], [7.943, 5.784, 7.709], [9.364, 2.816, 14.642], [3.154, 8.936, 8.618], [0.736, 0.35, 10.73], [2.286, 3.751, 8.822], [5.884, 4.93, 5.117], [5.669, 4.205, 21.866], [5.671, 7.706, 21.86], [8.196, 0.712, 22.061], [0.162, 7.708, 19.715], [8.193, 7.71, 22.058], [4.412, 0.705, 23.444], [5.536, 0.723, 19.726], [9.662, 4.208, 23.456], [2.942, 7.702, 22.051], [2.539, 1.908, 16.43], [3.754, 3.503, 12.188], [0.422, 0.718, 21.862], [1.433, 4.149, 18.164], [1.573, 5.841, 20.12], [4.414, 4.203, 23.449], [8.084, 2.543, 18.485], [2.862, 9.48, 18.717], [5.702, 2.457, 23.824], [0.059, 3.178, 15.708], [0.418, 4.206, 21.873], [9.662, 7.709, 23.445], [8.188, 5.943, 18.457], [0.167, 4.184, 19.796], [3.263, 2.451, 23.878], [9.586, 9.5, 19.653], [8.476, 5.702, 16.304], [0.454, 9.46, 23.807], [3.663, 9.061, 15.712], [1.83, 9.456, 22.34], [0.42, 7.704, 21.862], [2.946, 0.709, 22.053], [3.263, 9.453, 23.865], [9.54, 5.936, 20.043], [0.115, 0.701, 19.774], [5.403, 4.271, 19.664], [6.778, 4.208, 18.09], [8.512, 5.964, 23.877], [9.666, 0.71, 23.447], [5.673, 0.716, 21.864], [1.826, 2.456, 22.352], [4.311, 6.054, 19.71], [5.702, 9.457, 23.811], [4.062, 0.662, 18.201], [7.078, 5.958, 22.349], [2.845, 2.497, 18.453], [8.194, 4.209, 22.07], [4.34, 2.487, 19.898], [3.264, 5.958, 23.875], [5.558, 7.716, 19.722], [7.081, 9.46, 22.348], [9.381, 4.186, 18.161], [1.774, 7.8, 18.492], [0.664, 1.152, 16.354], [6.857, 2.486, 20.171], [4.411, 7.703, 23.439], [1.826, 5.953, 22.352], [8.515, 9.459, 23.876], [2.685, 5.863, 18.331], [0.453, 5.96, 23.823], [7.078, 2.46, 22.354], [1.552, 9.555, 20.28], [4.291, 9.431, 20.074], [6.794, 9.517, 20.075], [9.479, 2.41, 19.998], [6.82, 5.893, 20.2], [9.567, 7.422, 18.012], [9.529, 1.153, 17.707], [1.574, 2.466, 20.148], [8.514, 2.458, 23.883], [5.702, 5.957, 23.816], [0.454, 2.455, 23.826], [2.943, 4.205, 22.067], [6.737, 1.03, 18.029], [5.431, 7.238, 10.86], [9.727, 6.027, 11.912], [4.3, 8.004, 17.928], [6.116, 9.292, 16.305], [8.106, 9.402, 17.739], [9.732, 2.306, 11.307], [9.563, 3.957, 13.409], [9.52, 0.214, 12.497], [0.072, 5.142, 16.382], [1.482, 0.599, 18.265], [9.799, 1.283, 14.246], [7.925, 4.096, 11.388], [1.704, 8.072, 14.777], [4.778, 0.778, 15.933], [5.717, 9.346, 11.549], [3.981, 4.179, 18.047], [6.611, 4.888, 15.45], [1.798, 6.18, 16.528], [0.697, 9.808, 15.772]]}, "structure_after_r2SCAN": {"cell_angstrom": [10.5, 10.5, 29.0], "elements": "Si Si O O O O O Si O O Si O O O Si O O O Si O O Si Si O O O O Si O O O O Si O Si O Si O Si O O O O O Si O Si Si Si O O Si Si O O O O O O Si O O O O O Si O Si Si O Si O O O O Hf O Hf Hf Hf O O O O O O Hf Hf Hf O O O Hf Hf Hf O O O O O Hf O O O O Hf Hf O O Hf O Hf O O O Hf Hf O O O Hf Hf O O Hf O Hf Hf O Hf O Hf O O O O O O O O O O O O O Pr O O O Pr O O Sc Sc O O Pr Pr Pr O O Pr O O", "tags": "00011101010000001100100100011011000111101101111110000000010110110001011022212212211211211212211211212222111122221212121212111122212211111111222211111111111111111111", "positions_angstrom": [[7.484, 8.54, 6.081], [7.099, 0.85, 6.07], [1.597, 6.34, 5.739], [7.544, 7.597, 17.564], [3.795, 6.155, 11.843], [7.891, 0.42, 11.81], [4.735, 9.194, 8.748], [1.476, 9.364, 10.975], [6.748, 2.186, 5.203], [5.52, 1.441, 11.727], [2.865, 2.581, 6.206], [6.34, 3.605, 7.314], [8.898, 7.745, 6.128], [1.711, 3.65, 5.769], [1.023, 4.974, 6.38], [5.766, 0.5, 6.969], [0.583, 6.151, 13.967], [9.272, 8.569, 12.536], [5.43, 6.338, 5.845], [4.28, 2.982, 5.566], [6.545, 3.882, 12.43], [6.027, 9.98, 8.22], [9.657, 0.68, 7.9], [7.463, 6.485, 12.112], [5.428, 6.012, 7.46], [2.886, 7.628, 7.696], [1.308, 4.886, 7.982], [5.313, 2.821, 12.593], [0.517, 8.291, 10.235], [9.919, 5.189, 6.189], [6.569, 0.271, 9.521], [8.332, 2.79, 15.235], [6.574, 5.019, 8.097], [10.076, 2.051, 8.694], [5.82, 3.424, 5.773], [1.606, 2.81, 9.896], [6.428, 0.179, 11.188], [1.583, 4.659, 11.966], [0.287, 5.212, 12.74], [6.456, 7.503, 5.415], [5.345, 2.638, 14.193], [8.55, 7.663, 10.089], [7.07, 8.876, 7.629], [1.479, 9.338, 12.543], [3.139, 4.751, 11.454], [6.511, 4.98, 9.676], [8.801, 7.301, 11.719], [5.426, 8.194, 15.647], [0.334, 1.891, 10.168], [3.097, 2.569, 7.806], [2.08, 8.963, 5.61], [1.762, 10.338, 6.44], [2.645, 7.499, 6.091], [8.332, 1.097, 7.09], [2.472, 10.2, 7.884], [7.482, 9.965, 5.27], [10.321, 6.966, 8.139], [2.848, 8.992, 10.198], [4.007, 6.961, 5.402], [9.81, 8.199, 9.195], [5.569, 6.709, 15.094], [2.395, 1.121, 5.685], [9.482, 9.747, 8.72], [3.235, 4.655, 9.779], [0.201, 0.15, 6.77], [9.241, 6.435, 7.018], [7.943, 5.784, 7.709], [9.688, 2.823, 14.39], [3.154, 8.936, 8.618], [0.781, 0.352, 10.597], [2.318, 3.755, 8.794], [5.884, 4.93, 5.117], [6.143, 4.182, 21.144], [6.146, 7.683, 21.138], [8.671, 0.689, 21.338], [0.711, 7.639, 18.953], [8.668, 7.687, 21.335], [4.887, 0.682, 22.722], [6.057, 0.687, 19.03], [10.136, 4.185, 22.733], [3.417, 7.679, 21.328], [2.997, 1.748, 15.734], [3.925, 3.472, 12.05], [0.896, 0.695, 21.14], [1.898, 4.105, 17.523], [2.05, 5.858, 19.398], [4.888, 4.18, 22.727], [8.513, 2.501, 17.669], [3.386, 9.47, 18.07], [6.177, 2.434, 23.101], [0.513, 3.192, 15.237], [0.892, 4.183, 21.15], [10.137, 7.686, 22.722], [8.616, 5.919, 17.77], [0.593, 4.13, 19.11], [3.737, 2.428, 23.156], [10.085, 9.379, 18.752], [8.758, 5.646, 15.666], [0.928, 9.437, 23.084], [4.127, 9.08, 15.06], [2.305, 9.433, 21.617], [0.895, 7.681, 21.14], [3.421, 0.686, 21.331], [3.738, 9.43, 23.142], [10.008, 5.944, 19.338], [0.536, 0.643, 19.068], [5.847, 4.251, 18.977], [7.19, 4.217, 17.42], [8.987, 5.94, 23.155], [10.14, 0.686, 22.725], [6.148, 0.693, 21.142], [2.301, 2.433, 21.63], [4.82, 6.074, 18.907], [6.176, 9.434, 23.089], [4.549, 0.645, 17.544], [7.553, 5.935, 21.627], [3.304, 2.446, 17.776], [8.668, 4.186, 21.347], [4.784, 2.468, 19.207], [3.738, 5.935, 23.153], [6.122, 7.758, 19.009], [7.555, 9.437, 21.625], [9.813, 4.173, 17.491], [2.352, 7.791, 17.67], [1.095, 1.094, 15.74], [7.315, 2.448, 19.41], [4.886, 7.68, 22.717], [2.3, 5.93, 21.629], [8.99, 9.436, 23.153], [3.179, 5.775, 17.639], [0.927, 5.937, 23.101], [7.553, 2.436, 21.632], [1.994, 9.469, 19.559], [4.767, 9.418, 19.443], [7.275, 9.524, 19.455], [9.922, 2.369, 19.253], [7.28, 5.883, 19.481], [10.295, 7.121, 17.139], [9.993, 1.101, 17.062], [2.019, 2.414, 19.451], [8.989, 2.435, 23.161], [6.176, 5.934, 23.094], [0.929, 2.432, 23.104], [3.417, 4.182, 21.344], [7.207, 0.918, 17.266], [5.591, 7.137, 10.942], [9.867, 5.985, 11.599], [4.964, 8.17, 17.248], [6.684, 9.218, 15.44], [8.841, 9.348, 16.715], [9.762, 2.298, 11.24], [9.688, 4.014, 13.192], [9.668, 0.058, 12.407], [0.429, 5.226, 15.904], [1.956, 0.572, 17.616], [10.099, 1.294, 13.931], [8.235, 4.147, 11.107], [2.013, 8.05, 14.6], [5.369, 0.723, 15.398], [5.77, 9.272, 11.562], [4.455, 4.118, 17.318], [6.804, 4.765, 14.97], [2.322, 6.038, 15.829], [0.649, 9.677, 15.429]]}, "notes_on_the_results": {"known_limit": "Where our DFT code holds a lanthanide's 4f shell in the core, it uses pslibrary's PAW files with an added f projector. That projector was set by agreement with VASP, so a repeat in VASP isn't wholly independent. "}, "run_times": ["melt and quench of 2 cells with the learned potential PET-MAD, 64 runs (164 atoms): 2,229 to 6,141 s each on 4 vCPUs (AMD EPYC, Intel Xeon).", "r²SCAN relaxation in our DFT code, 128 runs (164 atoms): 141 to 1,591 s each on 16 vCPUs (AMD EPYC, Intel Xeon).", "HSE06 single point in our DFT code, 4 runs (164 atoms): 401 to 1,098 s each on 16 vCPUs (AMD EPYC, Intel Xeon)."]}